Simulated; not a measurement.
{"formula": "Ba4SbTe2I", "space_group": "P2/m", "property": "effective masses", "method": {"name": "r²SCAN+rVV10 without spin–orbit coupling or phonons, as the bare bands' conductivity masses, averaged over each edge's carriers at 300 K", "program": "The DFT code and BoltzTraP2 26.3.1", "known_error": "In our tests against HSE06 with spin–orbit coupling, r²SCAN's mean masses were 8% off for the electrons of 12 semiconductors and 13% off for the holes of nine, which were mostly too light."}, "notes": ["A carrier's mass is the harmonic mean over directions.", "The distance to the next band is the least at one k-point, among the states within 0.1 eV of the edge.", "Spin–orbit coupling on its heavy atoms can change the masses markedly.", "The remaining notes are on the crystal's structure and ground state.", "Without spin–orbit coupling, a narrow gap in r²SCAN+rVV10 of a compound of Sb, Te, Hg or Tl can be too wide as well as too narrow.", "With spin–orbit coupling a gap in r²SCAN+rVV10 is usually too narrow, so it needn't be nearer the real one than the gap without."], "structure": {"cell": {"a": 8.615, "b": 5, "c": 8.605, "beta": 109.04}, "sites": [["Ba", "2m", 0.2585, 0, 0.768], ["Ba", "2n", 0.2475, 0.5, 0.2381], ["Sb", "1a", 0, 0, 0], ["Te", "1e", 0.5, 0.5, 0], ["Te", "1g", 0.5, 0, 0.5], ["I", "1f", 0, 0.5, 0.5]], "relaxed_in": "r²SCAN+rVV10", "starting_structure": "a calculated one from the Alexandria database"}, "values": {"electron_mass_mₑ": 0.39, "electron_masses_by_direction_mₑ": {"along b": 0.28, "along [101]": 0.29, "along [10−1]": 1.5}, "electron_density_of_states_mass_mₑ": 0.5, "effective_density_of_conduction_states_at_300_K_per_cm3": 8.8e+18, "conduction_bottom_at": "Γ", "distance_to_the_next_conduction_band_eV": 1.28, "hole_mass_mₑ": 0.56, "hole_masses_by_direction_mₑ": {"along b": 0.26, "at 2° from [101]": 0.87, "at 2° from [10−1]": 3.2}, "hole_density_of_states_mass_mₑ": 0.75, "effective_density_of_valence_states_at_300_K_per_cm3": 1.6e+19, "valence_top_at": "Γ", "distance_to_the_next_valence_band_eV": 0.13}, "ground_state": {"method": "r²SCAN+rVV10", "program": "dft", "energy_above_hull_meV_per_atom": 23, "magnetic_order": "none"}, "run_times": {"this_property": ["r²SCAN+rVV10 single point with band energies, 6 runs (8 atoms, 80 k-points): from 11 s (bands at 46 k-points) to 45 s (bands at 320 k-points) on 16 vCPUs (Intel Xeon), summing to 2.9 min.", "BoltzTraP2, band interpolation and Boltzmann transport (8 atoms, 4 bands, 746 irreducible k-points): 18 s on 4 vCPUs (Intel Xeon).", "Together these used 48 vCPU-minutes."]}}